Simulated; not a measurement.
{"formula": "Ti6Al2Ge", "space_group": "P-62m", "property": "a calculation that gave no result", "of": {"calculation": "the spins' linear response", "settings": {"transition": "Néel", "functional": "r2SCAN"}}, "method": {"name": "the spins' linear response, for the crystal as relaxed in r²SCAN", "program": "dft"}, "notes": ["The remaining notes are on the crystal's structure and ground state.", "r²SCAN can give a metal moments that are too large, or that the real one lacks, and can choose the wrong order."], "caution": "The crystal's structure or ground state is in some doubt; see the notes after the results.", "structure": {"cell": {"a": 7.289, "c": 3.28}, "sites": [["Ti", "3f", 0.2698, 0, 0], ["Ti", "3g", 0.6094, 0, 0.5], ["Al", "2c", "1/3", "2/3", 0], ["Ge", "1b", 0, 0, 0.5]], "relaxed_in": "r²SCAN", "starting_structure": "a calculated one from the Alexandria database"}, "ground_state": {"method": "r²SCAN", "program": "dft", "energy_above_hull_meV_per_atom": 51, "magnetic_order": "antiferromagnetic"}, "notes_on_the_results": {"notes": ["The calculation in r²SCAN gave no ordering temperature. The response couldn't be completed, as happens where a moment dies on the finer mesh or the state is unstable, so there are no values.", "The remaining notes are on the crystal's structure and ground state.", "In its magnetic order, a distortion strains the crystal by up to 0.3%, which is averaged out in the structure that is given."]}, "run_times": {"this_calculation": ["r²SCAN single point (18 atoms, 72 k-points, spin-polarised, light settings): 42 s on 4 vCPUs (Intel Xeon).", "r²SCAN single point with exchange couplings, stopped by an error (18 atoms, 384 k-points, spin-polarised): 38 min on 16 vCPUs (AMD EPYC).", "Together these used 10 vCPU-hours."]}}